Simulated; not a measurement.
{"formula": "Na4CoPd3O8", "space_group": "C2/m", "property": "magnetic ground state among collinear orders", "method": {"name": "r²SCAN+U (U = 2.3 eV on Co)", "program": "dft", "known_error": "On oxides and halides with a U in our tests, it told rightly whether a magnet has a net moment or is an antiferromagnet in 158 of 184, missed measured ordered moments by 0.3 μB on average, and gave an order to 10 of 11 that really have none. Its competing phases and elements may have used any of our builds. Put on one zero, their energies agreed within 0.13 meV per atom in nine of ten, but about one magnetic run in fifty ended in another state."}, "notes": ["The moments are spins alone, and a site's is that within a sphere whose radius is about 0.4 of its atom's shortest bond.", "A label such as O1 counts that element's sites, in the structure's order.", "In our tests on oxides, the gap in r²SCAN with a U missed measured ones by 0.5 eV on average, and was about as often too wide as too narrow."], "caution": "Some of these results are doubtful; see the notes after them.", "values": {"magnetic_order": "ferromagnetic", "kind_of_order_is_decided_in_this_method": false, "net_moment_μB_per_formula_unit": 1.0, "magnetisation_T": 0.064, "site_moments_μB": {"Co": 1.19, "O1": -0.05}, "list_of_orders": [{"order": "parallel spins", "energy_meV_per_magnetic_atom": 0}, {"order": "spins opposed in none of the Co–Co pairs at 5.90 Å, all at 5.96 Å and all at 6.51 Å", "energy_meV_per_magnetic_atom": 0.1}, {"order": "spins opposed in all of the Co–Co pairs at 5.90 Å, all at 5.96 Å and half at 6.51 Å", "energy_meV_per_magnetic_atom": 1.4}, {"order": "spins opposed in all of the Co–Co pairs at 5.90 Å, none at 5.96 Å and half at 6.51 Å", "energy_meV_per_magnetic_atom": 1.5}]}, "structure": {"cell": {"a": 11.6, "b": 5.905, "c": 5.955, "beta": 116.06}, "sites": [["Na", "2a", 0, 0, 0], ["Na", "2b", 0, 0.5, 0], ["Na", "4f", 0.25, 0.25, 0.5], ["Co", "2c", 0, 0, 0.5], ["Pd", "2d", 0, 0.5, 0.5], ["Pd", "4e", 0.25, 0.25, 0], ["O", "4i", 0.1824, 0, 0.7431], ["O", "4i", 0.3098, 0, 0.2569], ["O", "8j", 0.0331, 0.2375, 0.3212]], "relaxed_in": "r²SCAN+U (U = 2.3 eV on Co)", "starting_structure": "a calculated one from the Alexandria database"}, "ground_state": {"method": "r²SCAN+U", "program": "dft", "energy_above_hull_meV_per_atom": 88}, "notes_on_the_results": {"notes": ["By their coarse meshes of k-points, the list's energies can be several meV off.", "The magnetic order is undecided, since the lowest states are too close to rank with confidence. One of them has opposed spins and no net moment, and the values are for another.", "This is the lowest state found from 11 collinear starts. The list's distances and energies, per Co, are from rougher runs with fewer k-points, on the structure relaxed from parallel spins. With the full k-points, and relaxed only where that promised a gain, the best other state lies 0.1 meV per Co higher. The gap depends on the order: in r²SCAN+U and on the same k-points, another state, with opposed spins and no net moment, has a gap that is 0.18 eV wider. The list leaves out further states, from +2.6 up.", "The electrons with a U may settle in several states, and this is the lowest that a search found in this cell. A run that starts from free atoms' orbitals, with high parallel spins, ends instead in a metal with moments of 2.5 μB. That lies 35 meV per atom above the lowest state that a search of the orbitals finds, with both on a starting guess that a learned potential had relaxed and DFT hadn't."]}}